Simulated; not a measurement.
{"formula": "Rb3YbV2O8", "space_group": "P-3m1", "property": "electric field gradients and quadrupole couplings", "method": {"name": "r²SCAN", "program": "dft", "known_error": "In our tests on 74 crystals, none a known magnet or with a U, 83 quadrupole couplings lay typically 10% from the measured ones, but small ones can be far off, and in four salts with nearly degenerate d orbitals Fe's Mössbauer splittings were mostly 1.6 to 3 times too large."}, "notes": ["The gradients are for atoms at rest. Vzz is the tensor's principal value of largest size. A coupling is the size of eQVzz/h, for the isotope's tabulated quadrupole moment Q (Stone, IAEA, INDC(NDS)-0833, 2021). A site's number counts its element's sites in the structure's order.", "Spin–orbit coupling is left out, which can move the gradients at and beside Yb. In our tests it moved some heavy elements' by next to nothing, and Bi's in Bi₂Se₃ by over half.", "The gradients are those of the magnetic state, whose order, uneven filling of the orbitals or slight distortion can give a site a gradient or an asymmetry that the structure's symmetry forbids. Where it makes a site's atoms differ, the largest is given. An NQR line leaves out the hyperfine field of that order, which would split it.", "The remaining notes are on the crystal's structure and ground state.", "r²SCAN binds trivalent Yb too weakly, by about 0.6 eV for each Yb atom beyond its usual error, and divalent YbCl₂ by 0.4, in our tests against measurement. It also puts Yb's filled 4f levels too high, which narrows the gap of a compound of divalent Yb or closes it.", "Beside the open 4f shell of trivalent Ce, Eu or Yb, the gap in r²SCAN usually opens at the 4f levels, and was 4 to 8 times too narrow in our tests on five oxides.", "With spin–orbit coupling a gap in r²SCAN is usually too narrow, so it needn't be nearer the real one than the gap without.", "r²SCAN can choose the wrong magnetic order, or give one to a crystal that really has none."], "caution": "The crystal's structure or ground state is in some doubt; see the notes after the results.", "structure": {"cell": {"a": 5.965, "c": 7.821}, "sites": [["Rb", "1a", 0, 0, 0], ["Rb", "2d", "1/3", "2/3", 0.2999], ["Yb", "1b", 0, 0, 0.5], ["V", "2d", "1/3", "2/3", 0.7397], ["O", "2d", "1/3", "2/3", 0.9505], ["O", "6i", 0.175, 0.825, 0.6652]], "relaxed_in": "r²SCAN", "starting_structure": "a calculated one from the Alexandria database"}, "values": {"sites": {"Rb1": {"Vzz_1e21_V_per_m2": -2.69, "asymmetry": 0.0, "isotope": "87Rb", "quadrupole_coupling_size_MHz": 8.67, "highest_NQR_line_MHz": 4.33}, "Rb2": {"Vzz_1e21_V_per_m2": 0.88, "asymmetry": 0.0, "isotope": "87Rb", "quadrupole_coupling_size_MHz": 2.84, "highest_NQR_line_MHz": 1.42}, "Yb": {"Vzz_1e21_V_per_m2": null}, "V": {"Vzz_1e21_V_per_m2": -1.65, "asymmetry": 0.0, "Vzz_axis": "along c (towards a neighbouring O)", "isotope": "51V", "quadrupole_coupling_size_MHz": 2.07, "highest_NQR_line_MHz": 0.444}, "O1": {"Vzz_1e21_V_per_m2": 0.33, "asymmetry": 0.0, "isotope": "17O", "quadrupole_coupling_size_MHz": 0.203, "highest_NQR_line_MHz": 0.061}, "O2": {"Vzz_1e21_V_per_m2": 2.13, "asymmetry": 0.67, "isotope": "17O", "quadrupole_coupling_size_MHz": 1.32, "highest_NQR_line_MHz": 0.369}}}, "ground_state": {"method": "r²SCAN", "program": "dft", "energy_above_hull_meV_per_atom": 0, "magnetic_order": "ferromagnetic", "kind_of_order_is_decided_in_this_method": false}, "notes_on_the_results": {"notes": ["In 10²¹ V/m², Vzz comes out as −2.67 (asymmetry 0.00) at Yb. That isn't given as a value, since the f shell may be partly filled, and this calculation can't be relied on for which of its orbitals are filled.", "By Löwdin's projections, V's d orbitals hold 3.32 electrons, and dxy + dx²−y² − (dxz + dyz)/2 − dz² is −0.14, with z along the axis of Vzz. These counts move charge from anions to cations, so they compare only between sites with like neighbours, and to about 0.03 electron. A positive imbalance makes Vzz more positive, but uneven p orbitals, which aren't counted, often outweigh it.", "The remaining notes are on the crystal's structure and ground state.", "The magnetic order is undecided, since the lowest states are too close to rank with confidence."]}, "run_times": {"this_property": ["r²SCAN single point with electric field gradients (14 atoms, 288 k-points, spin-polarised): 47 s on 16 vCPUs (Intel Xeon).", "r²SCAN single point (14 atoms, 288 k-points, spin-polarised): 36 s on 16 vCPUs (Intel Xeon).", "Together these used 22 vCPU-minutes."]}}